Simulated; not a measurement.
{"subject": "Diffusion of one Ta adatom on Nb(100)", "series": ["Adatoms on Nb(100), in which the adatom changes", "Ta adatoms on metals' bcc (100) faces, in which the substrate's metal changes"], "substrate": "The cell has Nb₉₆ and one adatom, in 13.17 × 13.17 Å at 90°, and is 23.7 Å high. It was cut from the bcc crystal (a = 3.294 Å in r²SCAN+rVV10), and its lowest 32 atoms are held. The clean slab was relaxed in each semilocal method, also from one random shake, which found nothing lower by over 0.02 eV. No other reconstruction was tried, whatever the real face does.", "method": {"r²SCAN+rVV10": "Plane-wave PAW in the DFT code, with a cutoff of 450 eV (the middle of a smooth one), 3 × 3 k-points centred on Γ, Gaussian smearing of 0.15 eV extrapolated to zero, and a dipole correction. Spin is collinear, with a free moment. Each site and saddle is converged to 0.03 eV/Å on DFT's own forces, and each saddle's DFT curvature along its path is negative or nearly zero, unless a doubt says otherwise. Forces had an SCF tolerance of 1e-6 eV an atom, which is looser than the default. Each energy had the default, and the program's search for lower electronic states.", "PBEsol": "Converged in the same way at its own lattice constant (-0.7%), with a cutoff of 420 eV. r²SCAN+rVV10's points didn't give its barriers, so it had a search of its own, from those paths.", "RPBE": "Converged in the same way at its own lattice constant (+1.1%), with a cutoff of 420 eV. r²SCAN+rVV10's points didn't give its barriers, so it had a search of its own, from those paths.", "search": "The learned potential PET-MAD-S v1.6.0 and then PET-OMat-S v1.0.0, corrected to this case's 26 r²SCAN+rVV10 points, proposed the structures. From 5 unlike places it found 2 sites and traced 3 paths between sites, and 2 exchanges with one surface atom, of which DFT followed the lowest if it came within about 0.6 eV of the hops. Every energy here is DFT's, but which sites a saddle joins, and the stability of each point in other directions, rest on that corrected potential. An exchange that DFT didn't follow can still end far below the adatom's lowest site.", "left_out": "The energies have no zero-point or thermal part, and no spin–orbit coupling. The cell is neutral, and the surface has no defects but those named."}, "known_errors": ["Against 87 measured barriers on flat faces, mostly of metals, r²SCAN+rVV10's median error is 26% (0.08 eV), more often too high than too low, which misses our mark of 20%. Between cases that share an adatom or a substrate and differ by over 0.1 eV, it has the right order in 169 of 186 pairs, with a mean error of 47% of the mean difference. The measurements have errors too, and those of different laboratories sometimes differ severalfold. On the 67 that all three have, the median errors are 25% in r²SCAN+rVV10, 26% in PBEsol and 19% in RPBE.", "Against 26 measured adsorption energies of metal atoms, nearly all on metals, r²SCAN+rVV10's median error is 26% (0.53 eV; always guessing the measured median gives 15%), and it binds too strongly in 21. That misses our mark of 10%.", "A harder search from other starts, begun on another potential, was made for 24 random cases of this sort. It changed none of 31 barriers by over 0.03 eV, and 2 more had a value in only one of the searches. Rearranged structures are only met by chance, and it met one over 0.1 eV below the usual search's lowest in 1 of those cases. In one its lowest site was 1.6 eV (20%) higher.", "In 15 random cases on flat metals, two more layers with a finer k-mesh and more vacuum changed barriers by a mean of 0.01 eV (2% of their mean size) and at most 0.03 eV, and adsorption energies by a mean of 0.04 eV (1% or less of their mean size) and at most 0.14 eV. In 1 case the larger cell gave no barrier. In one more the two cells' lowest sites were unlike structures, 2.8 eV apart.", "In 11 random cases on flat metals, a wider cell changed barriers by a mean of 0.01 eV (3% of their mean size) and at most 0.07 eV, and adsorption energies by a mean of 0.04 eV (1% of their mean size) and at most 0.11 eV. In one more the two cells' lowest sites were unlike structures, 1.1 eV apart."], "meanings": "An adsorption energy is from the clean slab and the free atom, and is negative where the atom binds. A barrier for hopping is the highest saddle on the lowest route that was found from the adatom's lowest site to a copy of it, less that site's energy. A structure counts as rearranged, and not as a site, if an atom of the slab has left its place, or if the adatom lies over 2 Å below where it would touch the slab from above (by covalent radii).", "energies_eV": {"barrier for hopping, in the easiest direction": {"r²SCAN+rVV10": 0.803, "PBEsol": 0.957, "RPBE": 0.925}, "adsorption energy": {"r²SCAN+rVV10": -7.404, "PBEsol": -8.264, "RPBE": -6.794}}, "agreement_between_methods": ["The barrier for hopping spans 0.154 eV among these 3 methods, or 17% of their mean size.", "The adsorption energy spans 1.470 eV among these 3 methods, or 20% of their mean size.", "They agree on the sign of each energy that more than one of them gives."], "rates_per_second": {"about": "At 25, 100, 250 and 400 °C, for crossing one copy of that saddle from the site that its barrier counts from, by transition-state theory with no tunnelling or recrossing. Every method takes r²SCAN+rVV10's prefactors, which treat the adatom alone, on a held slab, as a quantum harmonic oscillator. The prefactors haven't been checked against measurements, and an error of 0.1 eV in a barrier changes a rate 49-fold at 25 °C and 5.6-fold at 400 °C.", "hopping, in the easiest direction": {"prefactor": "3.1e12, 3.1e12, 3.1e12, 3.1e12 (from vibrations of 3.0, 3.0 and 4.2 THz at the site, and 3.4 and 3.7 THz across the saddle)", "r²SCAN+rVV10": "8.3e-2, 4.4e1, 5.7e4, 3.0e6", "PBEsol": "2.1e-4, 3.7e-1, 1.9e3, 2.1e5", "RPBE": "7.2e-4, 1.0e0, 3.8e3, 3.7e5", "fastest_over_slowest": "4.0e2, 1.2e2, 30, 14"}}, "routes_in_r²SCAN+rVV10": {"barrier for hopping, in the easiest direction": "Routes of this height span the whole plane. On the corrected potential one of them has 3 moves, of 1.0, 1.4 and 1.0 Å, and advances by (0.0, 3.3) Å."}, "sites_and_saddles_in_r²SCAN+rVV10": {"lowest site": {"place": "a fourfold hollow", "nearest_neighbours_A": "4 Nb at 2.61, 1 Nb at 3.08", "height_over_the_clean_slab's_outermost_atom_A": 1.56, "most_displaced_atom_of_the_slab": "Nb, by 0.21 Å", "adatom's_Bader_charge_e": -0.41, "adatom's_Hirshfeld_moment_muB": 0.0, "change_in_the_work_function_eV": -0.01, "atoms_around_the_adatom_A": "Ta 0.00 0.00 0.00; Nb 1.56 -1.56 -1.39; Nb -1.56 1.56 -1.39; Nb 1.56 1.56 -1.39; Nb -1.56 -1.56 -1.39; Nb 0.00 0.00 -3.08"}, "saddle of the hop": {"energy_over_the_lowest_site_eV": 0.803, "place": "0.5 Å from a fourfold hollow", "nearest_neighbours_A": "2 Nb at 2.56, 2 Nb at 2.75, 1 Nb at 2.86", "height_over_the_clean_slab's_outermost_atom_A": 1.3, "most_displaced_atom_of_the_slab": "Nb, by 0.45 Å", "adatom's_Bader_charge_e": -0.45, "adatom's_Hirshfeld_moment_muB": 0.0, "change_in_the_work_function_eV": 0.06, "adatom's_rough_share_of_the_motion_along_the_path": 0.58, "atoms_around_the_adatom_A": "Ta 0.00 0.00 0.00; Nb 1.04 2.05 -1.12; Nb 1.04 -2.05 -1.12; Nb -1.96 -1.55 -1.15; Nb -1.97 1.55 -1.15; Nb -0.47 0.00 -2.82; Nb 2.68 0.00 -2.61"}, "other site 1": {"energy_over_the_lowest_site_eV": 0.722, "place": "0.7 Å from a bridge", "nearest_neighbours_A": "2 Nb at 2.46, 1 Nb at 2.85, 2 Nb at 2.95", "height_over_the_clean_slab's_outermost_atom_A": 1.21, "most_displaced_atom_of_the_slab": "Nb, by 0.57 Å", "adatom's_Bader_charge_e": -0.39, "adatom's_Hirshfeld_moment_muB": 0.0, "change_in_the_work_function_eV": 0.1, "atoms_around_the_adatom_A": "Ta 0.00 0.00 0.00; Nb -0.65 -2.16 -0.98; Nb -0.65 2.16 -0.98; Nb 0.86 0.00 -2.72; Nb 2.29 1.52 -1.06; Nb 2.29 -1.52 -1.06; Nb -2.23 0.00 -2.44"}}, "in_the_other_searches": {"PBEsol": {"lowest site": {"place": "a fourfold hollow", "nearest_neighbours_A": "4 Nb at 2.60, 1 Nb at 3.06", "size_of_the_adatom's_moment_muB": 0.0}, "saddle of the easiest hop": {"place": "a bridge", "nearest_neighbours_A": "2 Nb at 2.38", "size_of_the_adatom's_moment_muB": 0.0}}, "RPBE": {"lowest site": {"place": "a fourfold hollow", "nearest_neighbours_A": "4 Nb at 2.64, 1 Nb at 3.12", "size_of_the_adatom's_moment_muB": 0.0}, "saddle of the easiest hop": {"place": "a bridge", "nearest_neighbours_A": "2 Nb at 2.42", "size_of_the_adatom's_moment_muB": 0.0}}}, "clean_surface": {"work_function_eV": {"r²SCAN+rVV10": 3.64, "PBEsol": 3.66, "RPBE": 3.39}, "top_layer's_d_band_centre_from_the_Fermi_level_eV": {"r²SCAN+rVV10": {"Nb": 0.66}}}, "free_atom": {"moment_muB": {"r²SCAN+rVV10": 3.0, "PBEsol": 3.0, "RPBE": 3.0}}, "run_times": ["r²SCAN+rVV10 relaxation of a bulk metal in the DFT code (1 atoms): 10 s on 8 vCPUs (AMD EPYC).", "r²SCAN+rVV10 relaxation of a clean slab (96 atoms): 1,505 s on 16 vCPUs (AMD EPYC).", "search for sites and paths on the learned potential PET-MAD-S v1.6.0 (97 atoms): 176 s on 8 vCPUs (Intel Xeon).", "r²SCAN+rVV10 single points that steer the search in the DFT code, 4 runs (97 atoms): 18 to 49 s each on one H100.", "search for sites and paths on the learned potential PET-OMat-S v1.0.0, corrected to the DFT points so far, 11 runs (97 atoms): 128 to 322 s each on 8 vCPUs (AMD EPYC, Intel Xeon).", "r²SCAN+rVV10 points that settle a minimum, and its search for lower states, in the DFT code, 2 runs (97 atoms): 115 to 153 s each on one H100.", "r²SCAN+rVV10 points that settle a saddle, and its search for lower states, in the DFT code, 3 runs (97 atoms): 83 to 185 s each on one H100.", "r²SCAN+rVV10 single point of a clean slab, with the search for lower states, in the DFT code (96 atoms): 2,869 s on 16 vCPUs (Intel Xeon).", "r²SCAN+rVV10 states of a free atom in the DFT code (1 atoms): 49 s on 8 vCPUs (AMD EPYC).", "r²SCAN+rVV10 single points for the adatom's vibrations in the DFT code, 2 runs (97 atoms): 30 to 37 s each on one H100.", "PBEsol relaxation of a bulk metal in the DFT code (1 atoms): 8 s on 8 vCPUs (AMD EPYC).", "PBEsol relaxation of a clean slab, 2 runs (96 atoms): 76 to 498 s each on 16 vCPUs (Intel Xeon).", "PBEsol single point of a clean slab, with the search for lower states, in the DFT code (96 atoms): 527 s on 16 vCPUs (Intel Xeon).", "PBEsol states of a free atom in the DFT code (1 atoms): 16 s on 8 vCPUs (AMD EPYC).", "PBEsol points that settle a minimum, and its search for lower states, in the DFT code, 2 runs (97 atoms): 35 to 42 s each on one H100.", "PBEsol points that settle a saddle, and its search for lower states, in the DFT code, 2 runs (97 atoms): 54 to 58 s each on one H100.", "PBEsol single points that steer the search in the DFT code (97 atoms): 30 s on one H100.", "RPBE relaxation of a bulk metal in the DFT code (1 atoms): 8 s on 8 vCPUs (AMD EPYC).", "RPBE relaxation of a clean slab, 2 runs (96 atoms): 34 to 669 s each on 16 vCPUs (AMD EPYC).", "RPBE single point of a clean slab, with the search for lower states, in the DFT code (96 atoms): 440 s on 16 vCPUs (AMD EPYC).", "RPBE states of a free atom in the DFT code (1 atoms): 17 s on 8 vCPUs (AMD EPYC).", "RPBE points that settle a minimum, and its search for lower states, in the DFT code, 2 runs (97 atoms): 41 s each on one H100.", "RPBE points that settle a saddle, and its search for lower states, in the DFT code, 2 runs (97 atoms): 71 s each on one H100.", "RPBE single points that steer the search in the DFT code, 2 runs (97 atoms): 12 to 22 s each on one H100."]}